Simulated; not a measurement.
{"material": "amorphous Al₀.₆Ge₀.₄O₁.₇ on GaN", "family": "amorphous insulators on GaN and silicon carbide", "design": {"channel": "GaN", "host": "Al", "guest": "Ge", "share": 0.4, "nitrogen": 0}, "what": "one periodic stack of amorphous Al₀.₆Ge₀.₄O₁.₇ and GaN(0001), with two interfaces", "formula": "Al28Ga120Ge19H18N120O89", "method": "Quenched from the melt with the learned potential PET-MAD, and partly relaxed in r²SCAN with the channel's inner planes held. The barriers use this stack's line-up, HSE06 edges for the channel, and dielectric-dependent PBE0 edges for the vibrating glass. The channel is two mirrored halves, whose backs are capped with hydrogen and face each other across a gap.", "check_against_measurements": {"summary": "Barriers for holes were compared with 18 photoemission values from three groups, mostly of simple oxides on GaN. A change of insulator within one group's values was 0.63 eV off, against 1.03 eV for predicting no change, but among the metal oxides alone it was hardly better than predicting no change. Barriers for electrons failed the same check (1.6 eV off, no better than no change), and oxynitrides, the interface's own dipole and the other properties are unchecked.", "properties": {"barrier for holes": {"bar": "missed, with an error in a change of 0.63 eV, where 0.5 was allowed and predicting no change gives 1.03", "least_change_taken_as_resolved": "0.65 eV"}}, "failed": {"barrier for electrons": "an error in a change of 1.63 eV, against a bar of 0.50 and 1.60 for predicting no change"}}, "known_limit": "Against 12 measured cases on GaN and SiC, ten of this method's conduction edges were within about 0.8 eV, as often high as low. MgO's was about 3 eV too low, and that of an oxide of Al and Ti 1.5 eV too high. So a change in the barrier for electrons between insulators was no better than predicting none.", "caveats": ["By our own rule, a cell is partly crystallised if its cations' strongest Bragg peak is over half a perfect crystal's. Glassy ones have 0.15 to 0.4 of it, and some lie between.", "The hybrid's gaps of these glasses can miss those of real films by about 2 eV either way. Silica's is 9.9 eV against a measured 8.9 (Afanas'ev and Stesmans, 2000), and MgO's barriers on GaN are 2.3 eV for holes and 0.1 for electrons, against a measured 1.2 and 2.8 (Supardan and colleagues, 2019)."], "against_photoemission": "This very pair wasn't compared. In the check's Al₂O₃ on GaN, the insulator's conduction edge over the channel's valence edge is 0.13 eV above the median of 3 series of measurements (whose values span 0.8 eV), and the barrier for holes is within 0.1 eV of the median of 2 series of measurements (whose values span 0.8 eV). In the check's Al₀.₆₄Ti₀.₃₆O₁.₆₈ on GaN, the insulator's conduction edge over the channel's valence edge is 1.55 eV above one group's measured value, and the barrier for holes is 0.66 eV above one group's measured value. This design may miss by another amount.", "quench_ps": 13.8, "partly_crystallised": false, "strongest_bragg_peak_of_the_cations": 0.193, "barriers_ev": {"electrons": 1.813, "holes": 1.806}, "r2scan_gap_at_one_k_point_ev": 2.361, "largest_force_left_ev_angstrom": 0.097, "structure_from_learned_potential": {"lattice_angstrom": [[9.567, 5.524, 0.0], [-9.567, 5.524, 0.0], [0.0, 0.0, 47.296]], "sites_fractional": [["Ga", 0.0031, 0.5001, 0.5919], ["Ga", 0.1666, 0.8349, 0.5917], ["Ga", 0.0021, 0.0035, 0.5911], ["Ga", 0.1671, 0.3318, 0.5917], ["Ga", 0.3364, 0.678, 0.591], ["Ga", 0.3361, 0.1658, 0.5945], ["Ga", 0.4971, 0.4963, 0.5939], ["Ga", 0.6636, 0.8336, 0.5992], ["Ga", 0.5026, 0.0052, 0.5928], ["Ga", 0.664, 0.332, 0.5934], ["Ga", 0.8322, 0.6697, 0.5926], ["Ga", 0.8314, 0.1665, 0.593], ["N", 0.1642, 0.6681, 0.5782], ["N", 0.3334, 0.9987, 0.5794], ["N", 0.1702, 0.1676, 0.579], ["N", 0.3326, 0.5041, 0.5809], ["N", 0.5091, 0.8403, 0.5794], ["N", 0.5, 0.3346, 0.5791], ["N", 0.6612, 0.6675, 0.5816], ["N", 0.8298, 0.9966, 0.5813], ["N", 0.67, 0.1704, 0.5788], ["N", 0.8342, 0.5014, 0.5809], ["N", 0.0009, 0.8361, 0.5788], ["N", 0.0002, 0.3317, 0.5794], ["Ga", 0.1663, 0.6671, 0.5376], ["Ga", 0.3337, 0.0001, 0.5384], ["Ga", 0.1679, 0.1666, 0.538], ["Ga", 0.3338, 0.5007, 0.5386], ["Ga", 0.503, 0.8352, 0.5386], ["Ga", 0.4999, 0.3333, 0.5384], ["Ga", 0.6651, 0.6677, 0.5395], ["Ga", 0.8312, 0.9983, 0.5392], ["Ga", 0.667, 0.1672, 0.5382], ["Ga", 0.833, 0.4998, 0.5388], ["Ga", 0.0003, 0.8336, 0.5378], ["Ga", 0.9997, 0.3327, 0.5381], ["N", 0.0, 0.5, 0.5248], ["N", 0.1667, 0.8333, 0.5248], ["N", 0.0, 0.0, 0.5248], ["N", 0.1667, 0.3333, 0.5248], ["N", 0.3333, 0.6667, 0.5248], ["N", 0.3333, 0.1667, 0.5248], ["N", 0.5, 0.5, 0.5248], ["N", 0.6667, 0.8333, 0.5248], ["N", 0.5, 0.0, 0.5248], ["N", 0.6667, 0.3333, 0.5248], ["N", 0.8333, 0.6667, 0.5248], ["N", 0.8333, 0.1667, 0.5248], ["Ga", 0.0, 0.5, 0.4834], ["Ga", 0.1667, 0.8333, 0.4834], ["Ga", 0.0, 0.0, 0.4834], ["Ga", 0.1667, 0.3333, 0.4834], ["Ga", 0.3333, 0.6667, 0.4834], ["Ga", 0.3333, 0.1667, 0.4834], ["Ga", 0.5, 0.5, 0.4834], ["Ga", 0.6667, 0.8333, 0.4834], ["Ga", 0.5, 0.0, 0.4834], ["Ga", 0.6667, 0.3333, 0.4834], ["Ga", 0.8333, 0.6667, 0.4834], ["Ga", 0.8333, 0.1667, 0.4834], ["N", 0.1667, 0.6667, 0.4699], ["N", 0.3333, 1.0, 0.4699], ["N", 0.1667, 0.1667, 0.4699], ["N", 0.3333, 0.5, 0.4699], ["N", 0.5, 0.8333, 0.4699], ["N", 0.5, 0.3333, 0.4699], ["N", 0.6667, 0.6667, 0.4699], ["N", 0.8333, 1.0, 0.4699], ["N", 0.6667, 0.1667, 0.4699], ["N", 0.8333, 0.5, 0.4699], ["N", 0.0, 0.8333, 0.4699], ["N", 1.0, 0.3333, 0.4699], ["Ga", 0.1667, 0.6667, 0.4285], ["Ga", 0.3333, 1.0, 0.4285], ["Ga", 0.1667, 0.1667, 0.4285], ["Ga", 0.3333, 0.5, 0.4285], ["Ga", 0.5, 0.8333, 0.4285], ["Ga", 0.5, 0.3333, 0.4285], ["Ga", 0.6667, 0.6667, 0.4285], ["Ga", 0.8333, 1.0, 0.4285], ["Ga", 0.6667, 0.1667, 0.4285], ["Ga", 0.8333, 0.5, 0.4285], ["Ga", 0.0, 0.8333, 0.4285], ["Ga", 1.0, 0.3333, 0.4285], ["N", 0.0, 0.5, 0.415], ["N", 0.1667, 0.8333, 0.415], ["N", 0.0, 0.0, 0.415], ["N", 0.1667, 0.3333, 0.415], ["N", 0.3333, 0.6667, 0.415], ["N", 0.3333, 0.1667, 0.415], ["N", 0.5, 0.5, 0.415], ["N", 0.6667, 0.8333, 0.415], ["N", 0.5, 0.0, 0.415], ["N", 0.6667, 0.3333, 0.415], ["N", 0.8333, 0.6667, 0.415], ["N", 0.8333, 0.1667, 0.415], ["Ga", 0.0, 0.5, 0.3736], ["Ga", 0.1667, 0.8333, 0.3736], ["Ga", 0.0, 0.0, 0.3736], ["Ga", 0.1667, 0.3333, 0.3736], ["Ga", 0.3333, 0.6667, 0.3736], ["Ga", 0.3333, 0.1667, 0.3736], ["Ga", 0.5, 0.5, 0.3736], ["Ga", 0.6667, 0.8333, 0.3736], ["Ga", 0.5, 0.0, 0.3736], ["Ga", 0.6667, 0.3333, 0.3736], ["Ga", 0.8333, 0.6667, 0.3736], ["Ga", 0.8333, 0.1667, 0.3736], ["N", 0.1667, 0.6667, 0.36], ["N", 0.3333, 1.0, 0.36], ["N", 0.1667, 0.1667, 0.36], ["N", 0.3333, 0.5, 0.36], ["N", 0.5, 0.8333, 0.36], ["N", 0.5, 0.3333, 0.36], ["N", 0.6667, 0.6667, 0.36], ["N", 0.8333, 1.0, 0.36], ["N", 0.6667, 0.1667, 0.36], ["N", 0.8333, 0.5, 0.36], ["N", 0.0, 0.8333, 0.36], ["N", 1.0, 0.3333, 0.36], ["H", 0.3333, 1.0, 0.3385], ["H", 0.1667, 0.1667, 0.3385], ["H", 0.3333, 0.5, 0.3385], ["H", 0.5, 0.8333, 0.3385], ["H", 0.6667, 0.6667, 0.3385], ["H", 0.6667, 0.1667, 0.3385], ["H", 0.8333, 0.5, 0.3385], ["H", 0.0, 0.8333, 0.3385], ["H", 1.0, 0.3333, 0.3385], ["Ga", 0.004, 0.5036, 0.0015], ["Ga", 0.1755, 0.8383, 0.0028], ["Ga", 0.0115, 0.0051, 0.9963], ["Ga", 0.1701, 0.3357, 0.0015], ["Ga", 0.3379, 0.6654, 0.0001], ["Ga", 0.3398, 0.1687, 0.0015], ["Ga", 0.5004, 0.502, 0.0006], ["Ga", 0.6649, 0.8418, 0.9929], ["Ga", 0.5183, 0.9983, 0.0008], ["Ga", 0.67, 0.3398, 0.0021], ["Ga", 0.8368, 0.6733, 0.9997], ["Ga", 0.8378, 0.1764, 1.0], ["N", 0.1715, 0.6684, 0.0137], ["N", 0.3474, 0.0035, 0.0131], ["N", 0.1721, 0.1671, 0.0137], ["N", 0.3359, 0.4994, 0.0149], ["N", 0.5033, 0.8291, 0.0148], ["N", 0.503, 0.3369, 0.0141], ["N", 0.6693, 0.6728, 0.0116], ["N", 0.8409, 0.0043, 0.0094], ["N", 0.6718, 0.1743, 0.0143], ["N", 0.8365, 0.5065, 0.014], ["N", 0.0049, 0.838, 0.0136], ["N", 0.0022, 0.3378, 0.0148], ["Ga", 0.1679, 0.6665, 0.0551], ["Ga", 0.3361, 0.0007, 0.0549], ["Ga", 0.1663, 0.1659, 0.0547], ["Ga", 0.3338, 0.5001, 0.0553], ["Ga", 0.5011, 0.8321, 0.0549], ["Ga", 0.5002, 0.3343, 0.0553], ["Ga", 0.667, 0.6687, 0.0536], ["Ga", 0.8338, 0.9991, 0.0527], ["Ga", 0.6674, 0.1674, 0.0553], ["Ga", 0.834, 0.5015, 0.0552], ["Ga", 0.9999, 0.8344, 0.0547], ["Ga", 1.0, 0.3336, 0.0554], ["N", 0.0, 0.5, 0.0684], ["N", 0.1667, 0.8333, 0.0684], ["N", 0.0, 0.0, 0.0684], ["N", 0.1667, 0.3333, 0.0684], ["N", 0.3333, 0.6667, 0.0684], ["N", 0.3333, 0.1667, 0.0684], ["N", 0.5, 0.5, 0.0684], ["N", 0.6667, 0.8333, 0.0684], ["N", 0.5, 0.0, 0.0684], ["N", 0.6667, 0.3333, 0.0684], ["N", 0.8333, 0.6667, 0.0684], ["N", 0.8333, 0.1667, 0.0684], ["Ga", 0.0, 0.5, 0.1098], ["Ga", 0.1667, 0.8333, 0.1098], ["Ga", 0.0, 0.0, 0.1098], ["Ga", 0.1667, 0.3333, 0.1098], ["Ga", 0.3333, 0.6667, 0.1098], ["Ga", 0.3333, 0.1667, 0.1098], ["Ga", 0.5, 0.5, 0.1098], ["Ga", 0.6667, 0.8333, 0.1098], ["Ga", 0.5, 0.0, 0.1098], ["Ga", 0.6667, 0.3333, 0.1098], ["Ga", 0.8333, 0.6667, 0.1098], ["Ga", 0.8333, 0.1667, 0.1098], ["N", 0.1667, 0.6667, 0.1234], ["N", 0.3333, 1.0, 0.1234], ["N", 0.1667, 0.1667, 0.1234], ["N", 0.3333, 0.5, 0.1234], ["N", 0.5, 0.8333, 0.1234], ["N", 0.5, 0.3333, 0.1234], ["N", 0.6667, 0.6667, 0.1234], ["N", 0.8333, 1.0, 0.1234], ["N", 0.6667, 0.1667, 0.1234], ["N", 0.8333, 0.5, 0.1234], ["N", 0.0, 0.8333, 0.1234], ["N", 1.0, 0.3333, 0.1234], ["Ga", 0.1667, 0.6667, 0.1647], ["Ga", 0.3333, 1.0, 0.1647], ["Ga", 0.1667, 0.1667, 0.1647], ["Ga", 0.3333, 0.5, 0.1647], ["Ga", 0.5, 0.8333, 0.1647], ["Ga", 0.5, 0.3333, 0.1647], ["Ga", 0.6667, 0.6667, 0.1647], ["Ga", 0.8333, 1.0, 0.1647], ["Ga", 0.6667, 0.1667, 0.1647], ["Ga", 0.8333, 0.5, 0.1647], ["Ga", 0.0, 0.8333, 0.1647], ["Ga", 1.0, 0.3333, 0.1647], ["N", 0.0, 0.5, 0.1783], ["N", 0.1667, 0.8333, 0.1783], ["N", 0.0, 0.0, 0.1783], ["N", 0.1667, 0.3333, 0.1783], ["N", 0.3333, 0.6667, 0.1783], ["N", 0.3333, 0.1667, 0.1783], ["N", 0.5, 0.5, 0.1783], ["N", 0.6667, 0.8333, 0.1783], ["N", 0.5, 0.0, 0.1783], ["N", 0.6667, 0.3333, 0.1783], ["N", 0.8333, 0.6667, 0.1783], ["N", 0.8333, 0.1667, 0.1783], ["Ga", 0.0, 0.5, 0.2197], ["Ga", 0.1667, 0.8333, 0.2197], ["Ga", 0.0, 0.0, 0.2197], ["Ga", 0.1667, 0.3333, 0.2197], ["Ga", 0.3333, 0.6667, 0.2197], ["Ga", 0.3333, 0.1667, 0.2197], ["Ga", 0.5, 0.5, 0.2197], ["Ga", 0.6667, 0.8333, 0.2197], ["Ga", 0.5, 0.0, 0.2197], ["Ga", 0.6667, 0.3333, 0.2197], ["Ga", 0.8333, 0.6667, 0.2197], ["Ga", 0.8333, 0.1667, 0.2197], ["N", 0.1667, 0.6667, 0.2332], ["N", 0.3333, 1.0, 0.2332], ["N", 0.1667, 0.1667, 0.2332], ["N", 0.3333, 0.5, 0.2332], ["N", 0.5, 0.8333, 0.2332], ["N", 0.5, 0.3333, 0.2332], ["N", 0.6667, 0.6667, 0.2332], ["N", 0.8333, 1.0, 0.2332], ["N", 0.6667, 0.1667, 0.2332], ["N", 0.8333, 0.5, 0.2332], ["N", 0.0, 0.8333, 0.2332], ["N", 1.0, 0.3333, 0.2332], ["H", 0.3333, 1.0, 0.2548], ["H", 0.1667, 0.1667, 0.2548], ["H", 0.3333, 0.5, 0.2548], ["H", 0.5, 0.8333, 0.2548], ["H", 0.6667, 0.6667, 0.2548], ["H", 0.6667, 0.1667, 0.2548], ["H", 0.8333, 0.5, 0.2548], ["H", 0.0, 0.8333, 0.2548], ["H", 1.0, 0.3333, 0.2548], ["Al", 0.2112, 0.0145, 0.9462], ["Ge", 0.3231, 0.3098, 0.7136], ["O", 0.2255, 0.382, 0.8565], ["O", 0.3512, 0.3028, 0.6755], ["O", 0.5812, 0.2497, 0.6814], ["O", 0.0576, 0.0158, 0.9579], ["Al", 0.385, 0.4883, 0.8419], ["Al", 0.4792, 0.628, 0.9455], ["O", 0.6162, 0.9613, 0.7439], ["Al", 0.0617, 0.6523, 0.8427], ["Al", 0.8166, 0.7121, 0.6982], ["O", 0.3677, 0.6667, 0.9631], ["Ge", 0.209, 0.7362, 0.7898], ["Al", 0.4878, 0.2854, 0.6514], ["O", 0.0606, 0.5205, 0.63], ["O", 0.9061, 0.6545, 0.8322], ["O", 0.1505, 0.618, 0.8169], ["O", 0.0065, 0.0094, 0.6317], ["O", 0.3405, 0.9238, 0.7318], ["Ge", 0.5986, 0.4525, 0.8883], ["O", 0.657, 0.242, 0.7555], ["O", 0.6418, 0.3055, 0.6315], ["Ge", 0.9892, 0.8453, 0.645], ["Al", 0.6726, 0.1707, 0.6532], ["Al", 0.5415, 0.6608, 0.7249], ["O", 0.6314, 0.0099, 0.6753], ["O", 0.8977, 0.8148, 0.7831], ["O", 0.992, 0.3971, 0.7745], ["Al", 0.076, 0.5403, 0.9021], ["O", 0.1301, 0.8176, 0.6325], ["Ge", 0.979, 0.0285, 0.9102], ["Ge", 0.6078, 0.0856, 0.8841], ["O", 0.7245, 0.5396, 0.6856], ["Ge", 0.7281, 0.1289, 0.7533], ["Ge", 0.9928, 0.7951, 0.7564], ["O", 0.0381, 0.3033, 0.6752], ["O", 0.6607, 0.7616, 0.9543], ["O", 0.0119, 0.5171, 0.8673], ["O", 0.9002, 0.0486, 0.68], ["Al", 0.0475, 0.2674, 0.9372], ["O", 0.153, 0.3428, 0.9646], ["Al", 0.4385, 0.8509, 0.7437], ["O", 0.484, 0.407, 0.8586], ["O", 0.059, 0.6695, 0.7625], ["O", 0.7756, 0.1933, 0.87], ["O", 0.8454, 0.1739, 0.6325], ["Al", 0.0263, 0.6963, 0.9495], ["Al", 0.7753, 0.7292, 0.933], ["O", 0.8729, 0.4162, 0.9111], ["O", 0.8576, 0.447, 0.7235], ["Ge", 0.3135, 0.4093, 0.6531], ["O", 0.9805, 0.5265, 0.9625], ["Al", 0.7462, 0.4748, 0.8269], ["O", 0.1535, 0.5306, 0.7258], ["O", 0.8679, 0.1954, 0.7297], ["O", 0.6304, 0.9828, 0.9708], ["Al", 0.1989, 0.7132, 0.6489], ["O", 0.8692, 0.6929, 0.9593], ["O", 0.8844, 0.0967, 0.9286], ["Ge", 0.5449, 0.2671, 0.778], ["O", 0.4494, 0.6611, 0.8523], ["O", 0.8506, 0.3882, 0.8244], ["O", 0.2926, 0.1325, 0.8365], ["O", 0.981, 0.2094, 0.8237], ["O", 0.2655, 0.7042, 0.8931], ["Ge", 0.9006, 0.2889, 0.8037], ["O", 0.7184, 0.4308, 0.8651], ["O", 0.5552, 0.906, 0.8858], ["O", 0.869, 0.7053, 0.7318], ["O", 0.4863, 0.4762, 0.9605], ["Al", 0.2708, 0.6395, 0.6978], ["O", 0.2297, 0.9769, 0.9119], ["O", 0.8385, 0.7126, 0.6299], ["O", 0.4958, 0.1234, 0.8661], ["Al", 0.7204, 0.9144, 0.6757], ["O", 0.985, 0.1025, 0.8738], ["Ge", 0.853, 0.7775, 0.8183], ["O", 0.2988, 0.5372, 0.6701], ["O", 0.1821, 0.8717, 0.8003], ["O", 0.4067, 0.4807, 0.8055], ["Al", 0.8399, 0.3725, 0.8736], ["O", 0.5026, 0.3181, 0.9115], ["Al", 0.4867, 0.8774, 0.6513], ["Al", 0.8249, 0.3827, 0.9461], ["Al", 0.1991, 0.8288, 0.8944], ["Al", 0.1865, 0.9598, 0.8316], ["O", 0.6968, 0.5962, 0.9085], ["Al", 0.1292, 0.2853, 0.883], ["Ge", 0.0068, 0.436, 0.6635], ["O", 0.4372, 0.482, 0.7195], ["O", 0.6904, 0.5994, 0.8122], ["Ge", 0.007, 0.4959, 0.7444], ["O", 0.0185, 0.9468, 0.8313], ["O", 0.36, 0.1672, 0.9616], ["O", 0.5849, 0.311, 0.8152], ["O", 0.6349, 0.8402, 0.6396], ["O", 0.3488, 0.1587, 0.6319], ["O", 0.0606, 0.6873, 0.9143], ["O", 0.8962, 0.8536, 0.9091], ["Al", 0.5003, 0.3293, 0.9476], ["O", 0.6658, 0.3562, 0.9618], ["O", 0.686, 0.7678, 0.6988], ["Ge", 0.5537, 0.5534, 0.7849], ["O", 0.8481, 0.2455, 0.961], ["O", 0.362, 0.7685, 0.7755], ["O", 0.8263, 0.3436, 0.6699], ["O", 0.336, 0.798, 0.6749], ["O", 0.4246, 0.7227, 0.7193], ["O", 0.5933, 0.6823, 0.7604], ["Ge", 0.7376, 0.3978, 0.6953], ["Al", 0.4618, 0.2337, 0.8452], ["O", 0.4665, 0.4506, 0.633], ["O", 0.9695, 0.8321, 0.6805], ["Ge", 0.4339, 0.7245, 0.8842], ["O", 0.772, 0.1318, 0.7891], ["O", 0.6314, 0.129, 0.9204], ["O", 0.5325, 0.0306, 0.631], ["O", 0.3422, 0.7484, 0.6261], ["O", 0.3839, 0.1142, 0.7785], ["O", 0.1721, 0.8474, 0.9635], ["O", 0.4607, 0.6259, 0.9094], ["O", 0.1462, 0.2314, 0.719], ["O", 0.1193, 0.9633, 0.7465], ["O", 0.0902, 0.3867, 0.908], ["Ge", 0.9291, 0.0438, 0.8379], ["Al", 0.726, 0.0847, 0.9422], ["O", 0.1597, 0.2998, 0.6316], ["Ge", 0.3016, 0.0429, 0.7455], ["O", 0.5678, 0.4242, 0.7654], ["Al", 0.9834, 0.1883, 0.7066], ["O", 0.1376, 0.1909, 0.9145], ["O", 0.1605, 0.8264, 0.8578], ["Al", 0.9851, 0.1557, 0.6488], ["O", 0.0964, 0.6023, 0.6788], ["O", 0.7754, 0.8794, 0.8316], ["O", 0.3784, 0.1981, 0.726]]}, "structure_after_r2scan": {"lattice_angstrom": [[9.567, 5.524, 0.0], [-9.567, 5.524, 0.0], [0.0, 0.0, 47.296]], "sites_fractional": [["Ga", 0.0002, 0.4975, 0.592], ["Ga", 0.1636, 0.8323, 0.5919], ["Ga", 0.9991, 0.0013, 0.5913], ["Ga", 0.164, 0.3294, 0.592], ["Ga", 0.3329, 0.675, 0.5911], ["Ga", 0.3329, 0.1636, 0.5945], ["Ga", 0.4943, 0.4938, 0.5942], ["Ga", 0.66, 0.8309, 0.5991], ["Ga", 0.4992, 0.0021, 0.5928], ["Ga", 0.6605, 0.3293, 0.5936], ["Ga", 0.829, 0.6671, 0.5926], ["Ga", 0.828, 0.1639, 0.593], ["N", 0.1612, 0.6659, 0.5783], ["N", 0.3302, 0.9963, 0.5795], ["N", 0.167, 0.1656, 0.579], ["N", 0.3298, 0.5015, 0.5811], ["N", 0.5055, 0.8374, 0.5794], ["N", 0.4973, 0.3325, 0.5791], ["N", 0.6583, 0.6649, 0.5816], ["N", 0.827, 0.9944, 0.5812], ["N", 0.6667, 0.168, 0.5789], ["N", 0.8313, 0.4987, 0.581], ["N", 0.9983, 0.8342, 0.5789], ["N", 0.9974, 0.3294, 0.5795], ["Ga", 0.1661, 0.667, 0.5376], ["Ga", 0.3335, 0.0, 0.5385], ["Ga", 0.1677, 0.1665, 0.5381], ["Ga", 0.3336, 0.5005, 0.5387], ["Ga", 0.5029, 0.8352, 0.5386], ["Ga", 0.4998, 0.3332, 0.5385], ["Ga", 0.6649, 0.6675, 0.5395], ["Ga", 0.8309, 0.9982, 0.5392], ["Ga", 0.6668, 0.1671, 0.5382], ["Ga", 0.8328, 0.4996, 0.5389], ["Ga", 0.0003, 0.8336, 0.5379], ["Ga", 0.9995, 0.3325, 0.5382], ["N", 0.0, 0.5, 0.5248], ["N", 0.1667, 0.8333, 0.5248], ["N", 0.0, 0.0, 0.5248], ["N", 0.1667, 0.3333, 0.5248], ["N", 0.3333, 0.6667, 0.5248], ["N", 0.3333, 0.1667, 0.5248], ["N", 0.5, 0.5, 0.5248], ["N", 0.6667, 0.8333, 0.5248], ["N", 0.5, 0.0, 0.5248], ["N", 0.6667, 0.3333, 0.5248], ["N", 0.8333, 0.6667, 0.5248], ["N", 0.8333, 0.1667, 0.5248], ["Ga", 0.0, 0.5, 0.4834], ["Ga", 0.1667, 0.8333, 0.4834], ["Ga", 0.0, 0.0, 0.4834], ["Ga", 0.1667, 0.3333, 0.4834], ["Ga", 0.3333, 0.6667, 0.4834], ["Ga", 0.3333, 0.1667, 0.4834], ["Ga", 0.5, 0.5, 0.4834], ["Ga", 0.6667, 0.8333, 0.4834], ["Ga", 0.5, 0.0, 0.4834], ["Ga", 0.6667, 0.3333, 0.4834], ["Ga", 0.8333, 0.6667, 0.4834], ["Ga", 0.8333, 0.1667, 0.4834], ["N", 0.1667, 0.6667, 0.4699], ["N", 0.3333, 1.0, 0.4699], ["N", 0.1667, 0.1667, 0.4699], ["N", 0.3333, 0.5, 0.4699], ["N", 0.5, 0.8333, 0.4699], ["N", 0.5, 0.3333, 0.4699], ["N", 0.6667, 0.6667, 0.4699], ["N", 0.8333, 1.0, 0.4699], ["N", 0.6667, 0.1667, 0.4699], ["N", 0.8333, 0.5, 0.4699], ["N", 0.0, 0.8333, 0.4699], ["N", 1.0, 0.3333, 0.4699], ["Ga", 0.1667, 0.6667, 0.4285], ["Ga", 0.3333, 1.0, 0.4285], ["Ga", 0.1667, 0.1667, 0.4285], ["Ga", 0.3333, 0.5, 0.4285], ["Ga", 0.5, 0.8333, 0.4285], ["Ga", 0.5, 0.3333, 0.4285], ["Ga", 0.6667, 0.6667, 0.4285], ["Ga", 0.8333, 1.0, 0.4285], ["Ga", 0.6667, 0.1667, 0.4285], ["Ga", 0.8333, 0.5, 0.4285], ["Ga", 0.0, 0.8333, 0.4285], ["Ga", 1.0, 0.3333, 0.4285], ["N", 0.0, 0.5, 0.415], ["N", 0.1667, 0.8333, 0.415], ["N", 0.0, 0.0, 0.415], ["N", 0.1667, 0.3333, 0.415], ["N", 0.3333, 0.6667, 0.415], ["N", 0.3333, 0.1667, 0.415], ["N", 0.5, 0.5, 0.415], ["N", 0.6667, 0.8333, 0.415], ["N", 0.5, 0.0, 0.415], ["N", 0.6667, 0.3333, 0.415], ["N", 0.8333, 0.6667, 0.415], ["N", 0.8333, 0.1667, 0.415], ["Ga", 0.0, 0.5, 0.3736], ["Ga", 0.1667, 0.8333, 0.3736], ["Ga", 0.0, 0.0, 0.3736], ["Ga", 0.1667, 0.3333, 0.3736], ["Ga", 0.3333, 0.6667, 0.3736], ["Ga", 0.3333, 0.1667, 0.3736], ["Ga", 0.5, 0.5, 0.3736], ["Ga", 0.6667, 0.8333, 0.3736], ["Ga", 0.5, 0.0, 0.3736], ["Ga", 0.6667, 0.3333, 0.3736], ["Ga", 0.8333, 0.6667, 0.3736], ["Ga", 0.8333, 0.1667, 0.3736], ["N", 0.1667, 0.6667, 0.36], ["N", 0.3333, 1.0, 0.36], ["N", 0.1667, 0.1667, 0.36], ["N", 0.3333, 0.5, 0.36], ["N", 0.5, 0.8333, 0.36], ["N", 0.5, 0.3333, 0.36], ["N", 0.6667, 0.6667, 0.36], ["N", 0.8333, 1.0, 0.36], ["N", 0.6667, 0.1667, 0.36], ["N", 0.8333, 0.5, 0.36], ["N", 0.0, 0.8333, 0.36], ["N", 1.0, 0.3333, 0.36], ["H", 0.3333, 1.0, 0.3385], ["H", 0.1667, 0.1667, 0.3385], ["H", 0.3333, 0.5, 0.3385], ["H", 0.5, 0.8333, 0.3385], ["H", 0.6667, 0.6667, 0.3385], ["H", 0.6667, 0.1667, 0.3385], ["H", 0.8333, 0.5, 0.3385], ["H", 0.0, 0.8333, 0.3385], ["H", 1.0, 0.3333, 0.3385], ["Ga", 0.0017, 0.5021, 0.0014], ["Ga", 0.1733, 0.8361, 0.0025], ["Ga", 0.0096, 0.0031, 0.9965], ["Ga", 0.1673, 0.3338, 0.0012], ["Ga", 0.3366, 0.6642, 0.0002], ["Ga", 0.3376, 0.167, 0.0015], ["Ga", 0.4982, 0.5003, 0.0004], ["Ga", 0.6625, 0.8402, 0.9928], ["Ga", 0.5157, 0.9963, 0.0007], ["Ga", 0.6679, 0.338, 0.002], ["Ga", 0.8342, 0.6717, 0.9997], ["Ga", 0.8353, 0.1746, 0.9998], ["N", 0.1696, 0.6667, 0.0136], ["N", 0.3449, 0.0018, 0.013], ["N", 0.1705, 0.166, 0.0136], ["N", 0.3337, 0.4973, 0.0147], ["N", 0.502, 0.8281, 0.0149], ["N", 0.5011, 0.3354, 0.014], ["N", 0.667, 0.6711, 0.0115], ["N", 0.8389, 0.0031, 0.0094], ["N", 0.6696, 0.1725, 0.0142], ["N", 0.8345, 0.505, 0.0139], ["N", 0.003, 0.8358, 0.0135], ["N", 0.9999, 0.3364, 0.0146], ["Ga", 0.1679, 0.6664, 0.055], ["Ga", 0.336, 0.0006, 0.0548], ["Ga", 0.1662, 0.1659, 0.0546], ["Ga", 0.3336, 0.5, 0.0552], ["Ga", 0.501, 0.8321, 0.055], ["Ga", 0.5001, 0.3343, 0.0553], ["Ga", 0.6669, 0.6686, 0.0535], ["Ga", 0.8337, 0.999, 0.0528], ["Ga", 0.6672, 0.1673, 0.0553], ["Ga", 0.8338, 0.5015, 0.0551], ["Ga", 0.9996, 0.8342, 0.0546], ["Ga", 0.9999, 0.3336, 0.0553], ["N", 0.0, 0.5, 0.0684], ["N", 0.1667, 0.8333, 0.0684], ["N", 0.0, 0.0, 0.0684], ["N", 0.1667, 0.3333, 0.0684], ["N", 0.3333, 0.6667, 0.0684], ["N", 0.3333, 0.1667, 0.0684], ["N", 0.5, 0.5, 0.0684], ["N", 0.6667, 0.8333, 0.0684], ["N", 0.5, 0.0, 0.0684], ["N", 0.6667, 0.3333, 0.0684], ["N", 0.8333, 0.6667, 0.0684], ["N", 0.8333, 0.1667, 0.0684], ["Ga", 0.0, 0.5, 0.1098], ["Ga", 0.1667, 0.8333, 0.1098], ["Ga", 0.0, 0.0, 0.1098], ["Ga", 0.1667, 0.3333, 0.1098], ["Ga", 0.3333, 0.6667, 0.1098], ["Ga", 0.3333, 0.1667, 0.1098], ["Ga", 0.5, 0.5, 0.1098], ["Ga", 0.6667, 0.8333, 0.1098], ["Ga", 0.5, 0.0, 0.1098], ["Ga", 0.6667, 0.3333, 0.1098], ["Ga", 0.8333, 0.6667, 0.1098], ["Ga", 0.8333, 0.1667, 0.1098], ["N", 0.1667, 0.6667, 0.1234], ["N", 0.3333, 1.0, 0.1234], ["N", 0.1667, 0.1667, 0.1234], ["N", 0.3333, 0.5, 0.1234], ["N", 0.5, 0.8333, 0.1234], ["N", 0.5, 0.3333, 0.1234], ["N", 0.6667, 0.6667, 0.1234], ["N", 0.8333, 1.0, 0.1234], ["N", 0.6667, 0.1667, 0.1234], ["N", 0.8333, 0.5, 0.1234], ["N", 0.0, 0.8333, 0.1234], ["N", 1.0, 0.3333, 0.1234], ["Ga", 0.1667, 0.6667, 0.1647], ["Ga", 0.3333, 1.0, 0.1647], ["Ga", 0.1667, 0.1667, 0.1647], ["Ga", 0.3333, 0.5, 0.1647], ["Ga", 0.5, 0.8333, 0.1647], ["Ga", 0.5, 0.3333, 0.1647], ["Ga", 0.6667, 0.6667, 0.1647], ["Ga", 0.8333, 1.0, 0.1647], ["Ga", 0.6667, 0.1667, 0.1647], ["Ga", 0.8333, 0.5, 0.1647], ["Ga", 0.0, 0.8333, 0.1647], ["Ga", 1.0, 0.3333, 0.1647], ["N", 0.0, 0.5, 0.1783], ["N", 0.1667, 0.8333, 0.1783], ["N", 0.0, 0.0, 0.1783], ["N", 0.1667, 0.3333, 0.1783], ["N", 0.3333, 0.6667, 0.1783], ["N", 0.3333, 0.1667, 0.1783], ["N", 0.5, 0.5, 0.1783], ["N", 0.6667, 0.8333, 0.1783], ["N", 0.5, 0.0, 0.1783], ["N", 0.6667, 0.3333, 0.1783], ["N", 0.8333, 0.6667, 0.1783], ["N", 0.8333, 0.1667, 0.1783], ["Ga", 0.0, 0.5, 0.2197], ["Ga", 0.1667, 0.8333, 0.2197], ["Ga", 0.0, 0.0, 0.2197], ["Ga", 0.1667, 0.3333, 0.2197], ["Ga", 0.3333, 0.6667, 0.2197], ["Ga", 0.3333, 0.1667, 0.2197], ["Ga", 0.5, 0.5, 0.2197], ["Ga", 0.6667, 0.8333, 0.2197], ["Ga", 0.5, 0.0, 0.2197], ["Ga", 0.6667, 0.3333, 0.2197], ["Ga", 0.8333, 0.6667, 0.2197], ["Ga", 0.8333, 0.1667, 0.2197], ["N", 0.1667, 0.6667, 0.2332], ["N", 0.3333, 1.0, 0.2332], ["N", 0.1667, 0.1667, 0.2332], ["N", 0.3333, 0.5, 0.2332], ["N", 0.5, 0.8333, 0.2332], ["N", 0.5, 0.3333, 0.2332], ["N", 0.6667, 0.6667, 0.2332], ["N", 0.8333, 1.0, 0.2332], ["N", 0.6667, 0.1667, 0.2332], ["N", 0.8333, 0.5, 0.2332], ["N", 0.0, 0.8333, 0.2332], ["N", 1.0, 0.3333, 0.2332], ["H", 0.3333, 1.0, 0.2548], ["H", 0.1667, 0.1667, 0.2548], ["H", 0.3333, 0.5, 0.2548], ["H", 0.5, 0.8333, 0.2548], ["H", 0.6667, 0.6667, 0.2548], ["H", 0.6667, 0.1667, 0.2548], ["H", 0.8333, 0.5, 0.2548], ["H", 0.0, 0.8333, 0.2548], ["H", 1.0, 0.3333, 0.2548], ["Al", 0.2079, 0.0107, 0.946], ["Ge", 0.3152, 0.303, 0.7136], ["O", 0.2177, 0.3747, 0.8563], ["O", 0.3439, 0.2974, 0.6756], ["O", 0.5728, 0.2425, 0.6816], ["O", 0.0544, 0.0109, 0.9581], ["Al", 0.3771, 0.4804, 0.8417], ["Al", 0.475, 0.6247, 0.9453], ["O", 0.6072, 0.954, 0.7438], ["Al", 0.0537, 0.6462, 0.8425], ["Al", 0.8078, 0.7051, 0.6983], ["O", 0.366, 0.6655, 0.9631], ["Ge", 0.1995, 0.7279, 0.7897], ["Al", 0.4808, 0.2798, 0.6517], ["O", 0.0537, 0.5158, 0.6303], ["O", 0.8976, 0.6467, 0.8321], ["O", 0.1415, 0.6104, 0.8169], ["O", 0.001, 0.0054, 0.6319], ["O", 0.3311, 0.916, 0.7318], ["Ge", 0.5927, 0.4473, 0.8881], ["O", 0.648, 0.2346, 0.7551], ["O", 0.6348, 0.3, 0.6317], ["Ge", 0.9836, 0.841, 0.6453], ["Al", 0.6655, 0.1653, 0.6534], ["Al", 0.5331, 0.6541, 0.7248], ["O", 0.6245, 0.0043, 0.6754], ["O", 0.8893, 0.8074, 0.783], ["O", 0.9831, 0.3889, 0.7744], ["Al", 0.07, 0.5356, 0.9018], ["O", 0.1249, 0.8141, 0.6327], ["Ge", 0.9731, 0.0235, 0.9101], ["Ge", 0.6014, 0.0799, 0.8838], ["O", 0.7167, 0.5327, 0.6855], ["Ge", 0.719, 0.1215, 0.7531], ["Ge", 0.9844, 0.7878, 0.7564], ["O", 0.0303, 0.2981, 0.6755], ["O", 0.6566, 0.7578, 0.9541], ["O", 0.005, 0.5116, 0.8671], ["O", 0.8927, 0.043, 0.68], ["Al", 0.0419, 0.2635, 0.937], ["O", 0.1481, 0.3383, 0.9643], ["Al", 0.4296, 0.8439, 0.7437], ["O", 0.4775, 0.4007, 0.8584], ["O", 0.0492, 0.6612, 0.7624], ["O", 0.7695, 0.1873, 0.8698], ["O", 0.839, 0.1696, 0.6325], ["Al", 0.0216, 0.6927, 0.9492], ["Al", 0.7699, 0.7238, 0.9328], ["O", 0.867, 0.4115, 0.9108], ["O", 0.8483, 0.4392, 0.7238], ["Ge", 0.3081, 0.4055, 0.6533], ["O", 0.9762, 0.5234, 0.9623], ["Al", 0.7379, 0.4673, 0.8267], ["O", 0.145, 0.524, 0.7257], ["O", 0.8593, 0.1887, 0.7296], ["O", 0.6265, 0.9802, 0.9706], ["Al", 0.1926, 0.7086, 0.6491], ["O", 0.8648, 0.6893, 0.9592], ["O", 0.8787, 0.0922, 0.9284], ["Ge", 0.5368, 0.26, 0.7777], ["O", 0.4422, 0.6536, 0.8519], ["O", 0.8419, 0.3804, 0.8242], ["O", 0.2848, 0.1257, 0.8361], ["O", 0.972, 0.2005, 0.8233], ["O", 0.2592, 0.6992, 0.8926], ["Ge", 0.8915, 0.2807, 0.8035], ["O", 0.712, 0.4246, 0.8649], ["O", 0.5487, 0.9003, 0.8854], ["O", 0.8606, 0.6982, 0.7317], ["O", 0.4823, 0.4729, 0.9604], ["Al", 0.2629, 0.6339, 0.6979], ["O", 0.2234, 0.9715, 0.9116], ["O", 0.8343, 0.708, 0.6299], ["O", 0.4892, 0.1177, 0.8658], ["Al", 0.713, 0.9086, 0.6757], ["O", 0.977, 0.0956, 0.8736], ["Ge", 0.8445, 0.7692, 0.8182], ["O", 0.2923, 0.5329, 0.6701], ["O", 0.1725, 0.8637, 0.8], ["O", 0.398, 0.4718, 0.8054], ["Al", 0.8336, 0.3665, 0.8733], ["O", 0.4981, 0.3138, 0.9114], ["Al", 0.4799, 0.8725, 0.6514], ["Al", 0.8204, 0.3796, 0.9458], ["Al", 0.1928, 0.8237, 0.894], ["Al", 0.1788, 0.9533, 0.8311], ["O", 0.6915, 0.591, 0.9083], ["Al", 0.1211, 0.2792, 0.8827], ["Ge", 0.9993, 0.431, 0.6638], ["O", 0.4293, 0.4753, 0.7193], ["O", 0.6822, 0.5917, 0.8119], ["Ge", 0.9985, 0.488, 0.7443], ["O", 0.0102, 0.939, 0.8311], ["O", 0.3565, 0.1637, 0.9615], ["O", 0.5767, 0.3037, 0.8149], ["O", 0.6284, 0.836, 0.6395], ["O", 0.3422, 0.1551, 0.6318], ["O", 0.0546, 0.6828, 0.914], ["O", 0.8909, 0.8486, 0.909], ["Al", 0.4964, 0.3261, 0.9474], ["O", 0.6618, 0.3531, 0.9617], ["O", 0.6772, 0.7609, 0.6986], ["Ge", 0.5448, 0.5456, 0.7847], ["O", 0.8433, 0.2424, 0.9607], ["O", 0.3527, 0.7607, 0.7754], ["O", 0.8189, 0.3377, 0.6703], ["O", 0.3299, 0.7926, 0.675], ["O", 0.4164, 0.7162, 0.7193], ["O", 0.5834, 0.6749, 0.7604], ["Ge", 0.7285, 0.3905, 0.6955], ["Al", 0.4537, 0.2268, 0.8449], ["O", 0.4614, 0.4467, 0.6332], ["O", 0.9618, 0.8248, 0.6807], ["Ge", 0.4273, 0.7187, 0.8837], ["O", 0.7621, 0.1242, 0.7889], ["O", 0.6248, 0.1236, 0.92], ["O", 0.5272, 0.0259, 0.6309], ["O", 0.3357, 0.7438, 0.6262], ["O", 0.3756, 0.1074, 0.7783], ["O", 0.1681, 0.8433, 0.9632], ["O", 0.4548, 0.6218, 0.9092], ["O", 0.1382, 0.2252, 0.7191], ["O", 0.1107, 0.956, 0.7464], ["O", 0.0846, 0.3823, 0.9078], ["Ge", 0.9208, 0.0356, 0.8378], ["Al", 0.7208, 0.0814, 0.9419], ["O", 0.154, 0.2958, 0.6318], ["Ge", 0.2929, 0.0358, 0.7454], ["O", 0.5607, 0.4175, 0.7652], ["Al", 0.9753, 0.182, 0.7068], ["O", 0.131, 0.1863, 0.9142], ["O", 0.1526, 0.8204, 0.8575], ["Al", 0.9786, 0.1514, 0.649], ["O", 0.089, 0.5977, 0.6788], ["O", 0.7671, 0.8712, 0.8316], ["O", 0.37, 0.1905, 0.7257]]}, "definitions": "The barrier for holes is the channel's valence edge less the insulator's, and that for electrons is the insulator's conduction edge less the channel's. By our own rule, the glass's valence edge passes over one filled level for every 20 anions, which in oxides usually puts it 0.2 to 0.7 eV under the highest, and with nitrogen can put it further. Its conduction edge passes over up to as many empty levels that are spread over fewer than ten atoms.", "run_times": ["r²SCAN and HSE06 on the channel's crystal (4 atoms): 11 s on 16 vCPUs (Intel Xeon).", "melt, quench and vibrations of the glass with PET-MAD, 6 runs (116 atoms): 2,377 to 3,209 s each on 4 vCPUs (AMD EPYC).", "r²SCAN relaxation of the glass in the DFT code, 6 runs (116 atoms): 170 to 387 s each on 16 vCPUs (AMD EPYC, Intel Xeon).", "levels of the glass in the DFT code, once with HSE06 and twice with dielectric-dependent PBE0, 6 runs (116 atoms): 204 to 743 s each on 16 vCPUs (AMD EPYC, Intel Xeon).", "melt and quench of the insulator on the channel with PET-MAD, 10 runs (304 atoms): 1,402 to 1,992 s each on 16 vCPUs (AMD EPYC).", "r²SCAN relaxation of the stack in the DFT code, 10 runs (394 atoms): 361 to 663 s each on 16 vCPUs (AMD EPYC, Intel Xeon)."]}